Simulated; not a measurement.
{"formula": "CaTi2O5", "space_group": "C2", "property": "Pockels effect", "method": {"name": "r²SCAN perturbation theory for χ⁽²⁾, the Raman tensors, the Born charges and the vibrations at Γ, in a clamped cell at 0 K and at low optical frequency", "program": "The DFT code, with our own scripts for combining those by Veithen, Gonze and Ghosez's formula", "known_error": "In our tests of χ⁽²⁾, from which the electrons' part follows, on 17 crystals with gaps over 1.5 eV in r²SCAN, a main entry was typically 15% from the one measured with infrared light and at worst 3 times it, in NaNO₂, and small entries were far rougher."}, "notes": ["The electrons' response keeps r²SCAN's own gap, which is about 2.5 eV on its k-mesh, though a mesh can miss the band edges. The electrons' part of r doesn't rest on the vibrations, and is given for its own best directions.", "Here x lies along a, and z is normal to a and b.", "The remaining notes are on the crystal's structure and ground state.", "The gap in r²SCAN is typically 20 to 30% too narrow, by our tests."], "values": {"largest_r_pm_per_V": null, "largest_n3r_pm_per_V": null, "largest_n3r_over_the_permittivity_along_the_field_pm_per_V": null, "largest_electrons_part_pm_per_V": 1.6, "refractive_indices_for_light_polarised": {"at θ = 28° from z and φ = 180° from x": 2.143, "at θ = 62° from z and φ = 0° from x": 2.171, "along b": 2.309}}, "structure": {"cell": {"a": 16.836, "b": 3.795, "c": 9.074, "beta": 100.66}, "sites": [["Ca", "2a", 0, 0, 0], ["Ca", "4c", 0.1613, 0.9964, 0.5229], ["Ti", "4c", 0.0404, 0.5142, 0.7061], ["Ti", "4c", 0.1551, 0.494, 0.1916], ["Ti", "4c", 0.2075, 0.4923, 0.8706], ["O", "2b", 0, 0.494, 0.5], ["O", "4c", 0.0448, 0.993, 0.7195], ["O", "4c", 0.0447, 0.4928, 0.1776], ["O", "4c", 0.1135, 0.4931, 0.9359], ["O", "4c", 0.1568, 0.4947, 0.6751], ["O", "4c", 0.1696, 0.9937, 0.1654], ["O", "4c", 0.1956, 0.4951, 0.3889], ["O", "4c", 0.2376, 0.993, 0.8936]], "relaxed_in": "r²SCAN", "starting_structure": "a guess, made by putting other elements into another crystal's structure, and relaxing or resizing it with learned potentials"}, "ground_state": {"method": "r²SCAN", "program": "dft", "energy_above_hull_meV_per_atom": 44, "magnetic_order": "none"}, "notes_on_the_results": {"notes": ["No r is given. A vibration at Γ is imaginary, at 82i cm⁻¹, so in r²SCAN the crystal would distort, unless zero-point motion or heat holds it. The ions' response is given only at a minimum. That vibration's kinetic energy is 72% Ca, 17% O and 12% Ti. Moving the atoms along the vibration at 82i cm⁻¹ would lower the space group to P1.", "The remaining notes are on the crystal's structure and ground state.", "The crystal lies 44 meV per atom above another structure of this formula, one built by analogy with a form of CaGe₂O₅, in space group Pbam."]}, "run_times": {"this_property": ["r²SCAN DFPT Raman tensors and χ⁽²⁾ with their ground state (24 atoms, 32 k-points, 147-point k-mesh for the density and further k-points of its own for the field's response): 2.1 min on 16 vCPUs (AMD EPYC).", "r²SCAN DFPT Γ-point phonons, permittivity and Born charges with their ground state (24 atoms, 36 k-points, further k-points of its own for the field's response): 81 s on 16 vCPUs (AMD EPYC).", "Together these used 55 vCPU-minutes."]}}